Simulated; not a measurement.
{"formula": "CsSbPo2", "space_group": "P2_1/c", "property": "point defect", "of": {"defect": "Sn on Sb's site"}, "method": {"name": "r²SCAN+rVV10 supercell at one k-point, searched from several starting structures in PBEsol, corrected for its size, and set against HSE06's band edges", "program": "VASP 6.6.1, with our DFT code for the band edges and the permittivity, and pydefect 0.10.1 for the correction", "known_error": "Twenty donors' levels were 0.15 eV from measured ones on average, but the seven deeper than 0.1 eV were 0.4 off and the worst 1.4; formation energies were 0.5 eV off for Schottky and Frenkel pairs, nearly all in halides, and a like calculation of neutral oxygen vacancies was 0.8 eV off."}, "notes": ["Charges from +1 to −1 were calculated, in a supercell of 48 atoms whose images lie 11.1 Å apart. There, at one mean-value k-point, away from Γ, VASP relaxed eleven defect structures with PBEsol, and then, with r²SCAN+rVV10, the best at each charge that the defect held. A relaxation stops, often at its first step in the second functional, once it is predicted to gain under 4 meV more in the first or 8 meV in the second, and that gain is counted. One that runs out of steps may have up to 50 meV left. The size correction (after Kumagai and Oba) uses a static permittivity of 10 to 34 by axis.", "Only the nearest neighbours are listed, so longer bonds may be left out.", "The remaining notes are on the crystal's structure and ground state.", "Rough estimates, from structures that learned potentials relaxed, put some other structures of this formula higher, and DFT didn't calculate them.", "Nearly all the compounds of Po from which the hull is built are copies of like elements' compounds, so a missing competing phase is likelier than usual.", "The ground state's band edges weren't searched for again with spin–orbit coupling, so its gap with that may be too wide. The ground state's two gaps alone don't show whether spin–orbit coupling has inverted the bands.", "Without spin–orbit coupling, the gap in r²SCAN+rVV10 of a compound of Pb, Bi or Po can be far wider than the real one, as it is in PbTe and Bi₂Te₃.", "With spin–orbit coupling a gap in r²SCAN+rVV10 is usually too narrow, unless the bands are inverted, so it needn't be nearer the real one than the gap without."], "caution": "Some of these results are doubtful; see the notes after them.", "structure": {"cell": {"a": 7.769, "b": 11.117, "c": 8.245, "beta": 103.47}, "sites": [["Cs", "4e", 0.1905, 0.0479, 0.2784], ["Sb", "4e", 0.4099, 0.6716, 0.3715], ["Po", "4e", 0.1449, 0.7564, 0.5354], ["Po", "4e", 0.3229, 0.0782, 0.7883]], "relaxed_in": "r²SCAN+rVV10", "starting_structure": "a guess, made by putting other elements into another crystal's structure, with its cell estimated from like compounds, by learned potentials and a fit to DFT's volumes"}, "values": {"host_band_gap_eV": 0.75, "stable_charges": [1, -1], "further_charges_may_be_stable": true, "transition_levels": [{"charges": "+1/-1", "above_valence_band_eV": 0.4, "below_conduction_band_eV": 0.35}], "formation_energy_with_fermi_level_at_valence_band_top_eV": {"+1": 0.12, "0": 0.57, "-1": 0.91}, "formation_energy_with_fermi_level_in_mid_gap_eV": 0.49, "growth_for_these_energies": {"favours_the_defect": "most", "chemical_potentials_from_elements_at_0_K_eV": {"Sn": -0.41, "Sb": 0.0}, "in_equilibrium_with": ["the phases into which the crystal would decompose, in its place", "elemental Sb", "solid Cs₂Po₃ (structure by analogy)", "solid Cs₂Po₅ (structure by analogy)", "solid Cs₂SnPo₄ (structure by analogy)"]}, "capture_of_a_carrier": {"charge_before": 0, "captures": "electron", "zero_phonon_line_eV": 0.41, "relaxation_energy_eV": 0.48, "mean_phonon_energy_meV": 8, "huang_rhys_factor": 64.0, "classical_barrier_to_nonradiative_capture_eV": 0.0, "emission_peak_if_radiative_eV": null, "emission_width_at_300_K_eV": null}}, "ground_state": {"method": "r²SCAN+rVV10", "program": "our DFT code", "energy_above_hull_meV_per_atom": 20, "magnetic_order": "none"}, "notes_on_the_results": {"notes": ["Aligned by the mean electrostatic potential, HSE06's valence-band top lies 0.17 eV below r²SCAN+rVV10's, and its conduction-band bottom 0.10 eV above r²SCAN+rVV10's, whose gap is 0.48 eV with the supercell's settings. These values leave out spin–orbit coupling, which narrows the ground state's gap by 0.19 eV. Unless it is said below, a deep level stays put while those edges move, so its depth changes by that edge's shift.", "The level (+1/−1) takes more than one electron at once, but there the charge 0 lies 0.06 eV higher, so near that a negative U isn't shown.", "At a charge of −1, it has 4 Po at 2.95 to 3.36 Å, where Sb had 4 Po at 2.87 to 3.25 Å. At a charge of +1, it has 4 Po at 2.81 to 3.01 Å, where Sb had 4 Po at 2.87 to 3.25 Å, and lies 0.9 Å off the site, and 2 Po atoms have moved 0.7 to 0.9 Å off their sites.", "These energies put the crystal 20 meV per atom above its competing phases of other formulas, which is within the functional's error, so it is taken as level with them, which narrows the chemical potentials' range or fixes them.", "At a charge of 0 the defect can capture an electron from the conduction-band bottom, which frees 0.41 eV. The atoms then move, by 17.2 amu^½ Å in mass-weighted distance, and give 0.48 eV to phonons, which is more than that, so it gives off no light. Of that relaxation, 0.07 eV is the correction for the cell's size, mostly for the ions' polarisation beyond it. The motion and its forces are only those within the cell. By the forces that set off that motion, the phonons' mean energy is 8 meV, and so the Huang–Rhys factor is 64. The two states' parabolas cross 0.00 eV up, which is the classical barrier to capture without light. Any error in HSE06's gap passes into these energies. This capture is at the level (0/−1), 0.34 eV above the valence-band top and 0.41 eV below the conduction-band bottom. That isn't among the levels above, since the state at a charge of 0 misses being stable by 0.06 eV where it comes nearest. In that state, with one unpaired electron and 63% of the atoms' spin on two Po and one Sn, it has 4 Po at 2.88 to 3.17 Å, where Sb had 4 Po at 2.87 to 3.25 Å, and lies 0.5 Å off the site. Stiff modes rule the phonons' mean energy, so the Huang–Rhys factor is a lower bound. In our tests in GaN, this method's emission peaks were 0.15 to 0.9 eV too low.", "Not every starting structure settled in the search for a distortion that traps an electron at a charge of +1, so a lower state at a charge of 0 may have been missed."]}, "run_times": {"this_property": ["Our DFT code, r²SCAN single point (16 atoms, 12 k-points): 47 s on 4 vCPUs (Intel Xeon).", "Our DFT code, r²SCAN single point (16 atoms, 60 k-points): 35 s on 16 vCPUs (Intel Xeon).", "Our DFT code, r²SCAN single point with band energies, 3 runs (16 atoms, 45 k-points): from 19 s (bands at 4 k-points) to 62 s (bands at 100 k-points) on 16 vCPUs (Intel Xeon), summing to 2.1 min.", "Our DFT code, HSE06 single point with band energies (16 atoms, 20 k-points, bands at 5 k-points): 4.0 min on 32 vCPUs (AMD EPYC).", "Our DFT code, r²SCAN DFPT Γ-point phonons, permittivity and Born charges with their ground state (16 atoms, 60 k-points): 2.4 h on 16 vCPUs (Intel Xeon).", "pydefect, finite-size charge corrections, 12 runs: 2 to 3 s each on 4 vCPUs (AMD EPYC), summing to 31 s.", "Its runs, timed or not, include those on the perfect crystal, and any on an element, but not those behind its hull of competing phases."]}}